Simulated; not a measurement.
{"molecule": "WF4(NH2)", "what": "How amidotetrafluorotungsten ionises, takes up an electron and breaks into ions, in the gas", "formula": "H2F4NW", "ligands": {"NH2": "amido"}, "about": "Each species is calculated as one molecule in vacuum, in its lowest form found. Molecules are chosen to fill series, and some have never been made.", "series": ["The ions of MF4(NH2), in the gas", "The ions of WF4X, in the gas", "The ions of WFₙ(NH2), in the gas", "Ions by the loss of F from MF4(NH2), in the gas", "Ions by the loss of F from WF4X, in the gas", "Ions by the loss of F from WFₙ(NH2), in the gas", "Ions by the loss of NH2 from MF4(NH2), in the gas", "Ions by the loss of X from WF4X, in the gas", "Ions by the loss of NH2 from WFₙ(NH2), in the gas"], "method": {"program": "PySCF 2.15.1, with density fitting. Our own code converges most of its orbitals, by direct minimisation, moves the atoms, and does some of its sums in a faster order.", "structures": "Relaxed in ωB97X-D3(BJ) and def2-TZVP (def2-SVP on C and H past 12 atoms), with core potentials beyond Kr, and with diffuse s and p functions for an anion. Differences of its forces gave the harmonic vibrations. Hirshfeld's charges and spins rest on spherical, spin-restricted Hartree–Fock atoms in their ground configurations, with fractional fillings.", "search": "A neutral's shapes, conformers and spins were searched with the learned potential OrbMol-v2, and then with DFT. Each ion was relaxed in its likely spins, first in def2-SVP, from the neutral's structure, from forms that the potential proposed and, with up to 8 atoms, from stretched and bent ones. It's the lowest form that any start reached, even if its bonds changed. Other isomers weren't searched for, and may lie lower.", "energies": "Differences of single points on those structures, with all electrons and scalar relativity (X2C), in x2c-TZVPPall with diffuse s, p and d functions (on H, x2c-TZVPall with a diffuse s). Each electronic state is the lowest found in ωB97X-D3(BJ), and the other methods start from it. Open shells are unrestricted, and so is a singlet where that was found to lower it. The main method is ωB97M-V, whose VV10 term is added after convergence, and B2GP-PLYP is a double hybrid. Each species has the spin that is lowest in ωB97M-V, unless all three other functionals put another lower. PBE0, and r²SCAN more so, tend to spread a hole or an extra electron too widely, which makes such ions too stable. An anion counts only if it holds its electron, in ωB97M-V and at its own structure, since the energy of one that doesn't depends on the basis.", "CCSD(T)": "On BHandHLYP's determinant of the same state, in x2c-QZVPPall with diffuse s to f functions (on H, x2c-TZVPPall with diffuse s and p). The empty orbitals are cut to the natural ones with fillings over about 10⁻⁴, and MP2 adds the rest. The valence is correlated, with the outer core of groups 1 to 12 and the filled d shell of groups 13 and 14. It isn't extrapolated to a complete basis.", "shared_terms": "Every method's value includes the same spin–orbit shift, from two-component X2C with Boettger's screening, in a split-valence basis, with 30% exact and 70% non-collinear Slater exchange, whose spin part is scaled where a transition metal's spin would otherwise change. In tests that scaling itself lowered a state by up to 0.14 eV (2% of an ionisation energy), and which states had it isn't recorded. The shift can also miss much of a degenerate level's lowering, which matters most in small radicals of heavy metals. Adiabatic values and thresholds are for 0 K, with the same unscaled zero-point energies. Vertical ones have none. An affinity is positive where the anion lies below the neutral.", "neutrals_whose_search_was_refined_in_PBE0-D3(BJ)_in_dft": ["WF4(NH2)", "WF3(NH2)", "WF4", "NH2"]}, "checks_against_measurements": ["On 24 measured vertical ionisation energies of transition metals' compounds (d⁰ and d¹⁰ halides and oxides, metallocenes and two carbonyls), ωB97M-V is off by a mean of 0.22 eV (2.3%), which passes the limit of 5% that was set beforehand, as do its trends. It had no case like this one, so this counts as unchecked.", "On 23 measured adiabatic ionisation energies of transition metals' compounds (small oxides, carbonyls, Cp compounds and three monofluorides), ωB97M-V is off by a mean of 0.22 eV (2.9%), which passes the limit of 5% that was set beforehand, as do its trends. It had no case like this one, so this counts as unchecked.", "On 36 measured adiabatic electron affinities of transition metals' compounds (mostly oxides and carbonyls, with only two halides), ωB97M-V is off by a mean of 0.20 eV (9.8%), which passes the limit of 12% that was set beforehand, as do its trends. It had no case like this one, so this counts as unchecked.", "On 14 measured vertical detachment energies (two thirds of them of metal halides' closed-shell anions), ωB97M-V is off by a mean of 0.13 eV (2.7%), but that is too few to judge. It gave no value for 1 more. Its mean signed error is -2.0%, and its largest is 0.22 eV. Its differences between related molecules are 17% off, and 5 of the 5 that are clearly not zero have the right sign. The other methods' mean errors are PBE0-D3(BJ) 11.1% on 14, r²SCAN-D4 15.0% on 14, B2GP-PLYP-D3(BJ) 5.4% on 14, CCSD(T) 1.2% on 14.", "On 16 measured thresholds of dissociative ionisation (of halomethanes, three hydrides and three carbonyls), ωB97M-V is off by a mean of 0.25 eV (2.1%), which passes the limit of 3% that was set beforehand, as do its trends. It had no case like this one, so this counts as unchecked.", "Vertical affinities and the other thresholds have no check of their own."], "check_of_the_search": "120 of these molecules, of up to 25 atoms, were drawn at random and calculated again from other starts, with twice the search. Of 63 main-group ones, 59 kept their ionisation energies and adiabatic affinity within 0.05 eV (about 0.5% of an ionisation energy), and in 1 a value changed by over 0.2 eV or only one search found the ion. Of 57 with a transition metal, 54 kept their ionisation energies and adiabatic affinity within 0.05 eV (about 0.5% of an ionisation energy), and in none a value changed by over 0.2 eV or only one search found the ion.", "check_in_a_second_code": "Psi4 1.11 repeated ωB97M-V's single points for 56 small molecules drawn at random, from its own first guess and with no search for the electronic state. Of 99 adiabatic ionisation energies and affinities, 88 agree within 0.02 eV (about 0.2% of an ionisation energy, or 1% of an affinity), and 9 differ by over 0.1 eV. In 8 of those Psi4's total energies are the higher, as they would be if it stopped in a higher state. The median difference is 0.3 meV. ", "ionisation": {"vertical_ionisation_energy": {"eV": {"ωB97M-V": 9.06, "PBE0-D3(BJ)": 8.92, "r²SCAN-D4": 8.57, "B2GP-PLYP-D3(BJ)": 8.8, "CCSD(T)": 8.91}, "agreement": "They agree on its sign, and span 0.49 eV (5% of ωB97M-V's).", "of_which_eV": {"spin–orbit": 0.04}}, "adiabatic_ionisation_energy": {"eV": {"ωB97M-V": 8.6, "PBE0-D3(BJ)": 8.45, "r²SCAN-D4": 8.19, "B2GP-PLYP-D3(BJ)": 8.43, "CCSD(T)": 8.55}, "agreement": "They agree on its sign, and span 0.41 eV (5% of ωB97M-V's).", "of_which_eV": {"zero-point": 0.03, "spin–orbit": 0.01}}, "the_ion's_relaxation_from_the_neutral's_structure_in_ωB97M-V_eV": -0.46, "the_orbital_that_is_emptied_in_ωB97M-V": {"percent_on": {"W 5d": 70, "F 2p": 21, "H 1s": 4, "beyond the free atoms' filled and partly filled shells": 5}, "rms_radius_Å": 1.4, "without_that_electron_it_is_a": "singlet"}}, "attachment": {"vertical_electron_affinity": {"eV": {"ωB97M-V": 1.0, "PBE0-D3(BJ)": 0.9, "r²SCAN-D4": 0.72, "B2GP-PLYP-D3(BJ)": 0.88, "CCSD(T)": 0.97}, "agreement": "They agree on its sign, and span 0.28 eV (28% of ωB97M-V's).", "of_which_eV": {"spin–orbit": 0.05}}, "adiabatic_electron_affinity": {"eV": {"ωB97M-V": 1.57, "PBE0-D3(BJ)": 1.39, "r²SCAN-D4": 1.18, "B2GP-PLYP-D3(BJ)": 1.45, "CCSD(T)": 1.57}, "agreement": "They agree on its sign, and span 0.39 eV (25% of ωB97M-V's).", "of_which_eV": {"zero-point": 0.07, "spin–orbit": -0.01}}, "anion's_vertical_detachment_energy": {"eV": {"ωB97M-V": 2.28, "PBE0-D3(BJ)": 2.14, "r²SCAN-D4": 1.85, "B2GP-PLYP-D3(BJ)": 2.12, "CCSD(T)": 2.22}, "agreement": "They agree on its sign, and span 0.43 eV (19% of ωB97M-V's).", "of_which_eV": {"spin–orbit": 0.01}}, "the_ion's_relaxation_from_the_neutral's_structure_in_ωB97M-V_eV": -0.56, "the_extra_electron's_orbital_in_the_relaxed_anion_in_ωB97M-V": {"percent_on": {"W 5d": 72, "F 2p": 22, "beyond the free atoms' filled and partly filled shells": 6}, "rms_radius_Å": 1.3, "without_that_electron_it_is_a": "doublet"}}, "breaking": {"a_threshold_is": "The least energy that an electron has to bring, for two parts at rest in their lowest forms. An ion can appear later than that, since no barrier or rate of breaking is calculated, and attachment happens only at the molecule's resonances, which aren't calculated either. A negative threshold means that the step gives out energy. To break a bond into neutrals or an ion pair, an electron usually has to excite the molecule first, which can take several eV more than the energy given. Only the breaks that are listed were calculated, and another, such as one within a ligand or the loss of H2 or HX, may need less.", "breaks": [{"parts": [{"species": "WF3(NH2)", "name": "amidotrifluorotungsten", "spins": {"WF3(NH2)": "singlet", "WF3(NH2)⁺": "doublet", "WF3(NH2)⁻": "doublet"}, "in_ωB97M-V_eV": {"adiabatic ionisation energy": 7.82, "adiabatic electron affinity": 1.44}}, {"species": "F", "name": "fluorine atom", "spins": {"F": "doublet", "F⁺": "triplet", "F⁻": "singlet"}, "in_ωB97M-V_eV": {"adiabatic ionisation energy": 17.43, "adiabatic electron affinity": 3.34}}], "thresholds": [{"bond dissociation energy at 0 K": "WF4(NH2) → WF3(NH2) + F", "eV": {"ωB97M-V": 5.25, "PBE0-D3(BJ)": 5.36, "r²SCAN-D4": 5.53, "B2GP-PLYP-D3(BJ)": 5.29, "CCSD(T)": 5.18}, "agreement": "They agree on its sign, and span 0.35 eV (7% of ωB97M-V's).", "of_which_eV": {"zero-point": -0.08, "spin–orbit": -0.05}}, {"dissociative ionisation": "e⁻ + WF4(NH2) → WF3(NH2)⁺ + F + 2 e⁻", "eV": {"ωB97M-V": 13.08, "PBE0-D3(BJ)": 12.91, "r²SCAN-D4": 13.07, "B2GP-PLYP-D3(BJ)": 13.02, "CCSD(T)": 13.08}, "agreement": "They agree on its sign, and span 0.17 eV (1% of ωB97M-V's).", "of_which_eV": {"zero-point": -0.08, "spin–orbit": -0.01}, "dissociation_energy_of_WF4(NH2)⁺_into_these_in_ωB97M-V_eV": 4.48}, {"dissociative ionisation": "e⁻ + WF4(NH2) → WF3(NH2) + F⁺ + 2 e⁻", "eV": {"ωB97M-V": 22.68, "PBE0-D3(BJ)": 22.79, "r²SCAN-D4": 23.05, "B2GP-PLYP-D3(BJ)": 22.66, "CCSD(T)": 22.51}, "agreement": "They agree on its sign, and span 0.54 eV (2% of ωB97M-V's).", "of_which_eV": {"zero-point": -0.08, "spin–orbit": -0.04}, "dissociation_energy_of_WF4(NH2)⁺_into_these_in_ωB97M-V_eV": 14.09}, {"dissociative attachment": "e⁻ + WF4(NH2) → WF3(NH2)⁻ + F", "eV": {"ωB97M-V": 3.82, "PBE0-D3(BJ)": 3.99, "r²SCAN-D4": 4.29, "B2GP-PLYP-D3(BJ)": 3.94, "CCSD(T)": 3.77}, "agreement": "They agree on its sign, and span 0.52 eV (14% of ωB97M-V's).", "of_which_eV": {"zero-point": -0.14, "spin–orbit": -0.07}, "dissociation_energy_of_WF4(NH2)⁻_into_these_in_ωB97M-V_eV": 5.39}, {"dissociative attachment": "e⁻ + WF4(NH2) → WF3(NH2) + F⁻", "eV": {"ωB97M-V": 1.92, "PBE0-D3(BJ)": 2.14, "r²SCAN-D4": 2.24, "B2GP-PLYP-D3(BJ)": 1.94, "CCSD(T)": 1.84}, "agreement": "They agree on its sign, and span 0.40 eV (21% of ωB97M-V's).", "of_which_eV": {"zero-point": -0.08, "spin–orbit": -0.04}, "dissociation_energy_of_WF4(NH2)⁻_into_these_in_ωB97M-V_eV": 3.49}, {"ion pair": "e⁻ + WF4(NH2) → WF3(NH2)⁺ + F⁻ + e⁻", "eV": {"ωB97M-V": 9.74, "PBE0-D3(BJ)": 9.69, "r²SCAN-D4": 9.78, "B2GP-PLYP-D3(BJ)": 9.67, "CCSD(T)": 9.73}, "agreement": "They agree on its sign, and span 0.11 eV (1% of ωB97M-V's).", "of_which_eV": {"zero-point": -0.08, "spin–orbit": -0.01}}]}, {"parts": [{"species": "WF4", "name": "tungsten tetrafluoride", "spins": {"WF4": "singlet", "WF4⁺": "doublet", "WF4⁻": "doublet"}, "in_ωB97M-V_eV": {"adiabatic ionisation energy": 9.06, "adiabatic electron affinity": 2.03}}, {"species": "NH2", "name": "amino radical", "spins": {"NH2": "doublet", "NH2⁺": "triplet", "NH2⁻": "singlet"}, "in_ωB97M-V_eV": {"adiabatic ionisation energy": 11.11, "adiabatic electron affinity": 0.67}}], "thresholds": [{"bond dissociation energy at 0 K": "WF4(NH2) → WF4 + NH2", "eV": {"ωB97M-V": 3.55, "PBE0-D3(BJ)": 3.71, "r²SCAN-D4": 3.68, "B2GP-PLYP-D3(BJ)": 3.66, "CCSD(T)": 3.54}, "agreement": "They agree on its sign, and span 0.17 eV (5% of ωB97M-V's).", "of_which_eV": {"zero-point": -0.21, "spin–orbit": -0.08}}, {"dissociative ionisation": "e⁻ + WF4(NH2) → WF4⁺ + NH2 + 2 e⁻", "eV": {"ωB97M-V": 12.62, "PBE0-D3(BJ)": 12.52, "r²SCAN-D4": 12.37, "B2GP-PLYP-D3(BJ)": 12.61, "CCSD(T)": 12.64}, "agreement": "They agree on its sign, and span 0.27 eV (2% of ωB97M-V's).", "of_which_eV": {"zero-point": -0.19, "spin–orbit": -0.01}, "dissociation_energy_of_WF4(NH2)⁺_into_these_in_ωB97M-V_eV": 4.02}, {"dissociative ionisation": "e⁻ + WF4(NH2) → WF4 + NH2⁺ + 2 e⁻", "eV": {"ωB97M-V": 14.66, "PBE0-D3(BJ)": 14.8, "r²SCAN-D4": 14.76, "B2GP-PLYP-D3(BJ)": 14.74, "CCSD(T)": 14.67}, "agreement": "They agree on its sign, and span 0.14 eV (1% of ωB97M-V's).", "of_which_eV": {"zero-point": -0.27, "spin–orbit": -0.08}, "dissociation_energy_of_WF4(NH2)⁺_into_these_in_ωB97M-V_eV": 6.07}, {"dissociative attachment": "e⁻ + WF4(NH2) → WF4⁻ + NH2", "eV": {"ωB97M-V": 1.52, "PBE0-D3(BJ)": 1.72, "r²SCAN-D4": 1.76, "B2GP-PLYP-D3(BJ)": 1.66, "CCSD(T)": 1.49}, "agreement": "They agree on its sign, and span 0.27 eV (18% of ωB97M-V's).", "of_which_eV": {"zero-point": -0.26, "spin–orbit": -0.07}, "dissociation_energy_of_WF4(NH2)⁻_into_these_in_ωB97M-V_eV": 3.09}, {"dissociative attachment": "e⁻ + WF4(NH2) → WF4 + NH2⁻", "eV": {"ωB97M-V": 2.88, "PBE0-D3(BJ)": 3.17, "r²SCAN-D4": 3.14, "B2GP-PLYP-D3(BJ)": 3.01, "CCSD(T)": 2.82}, "agreement": "They agree on its sign, and span 0.35 eV (12% of ωB97M-V's).", "of_which_eV": {"zero-point": -0.22, "spin–orbit": -0.08}, "dissociation_energy_of_WF4(NH2)⁻_into_these_in_ωB97M-V_eV": 4.46}, {"ion pair": "e⁻ + WF4(NH2) → WF4⁺ + NH2⁻ + e⁻", "eV": {"ωB97M-V": 11.95, "PBE0-D3(BJ)": 11.98, "r²SCAN-D4": 11.84, "B2GP-PLYP-D3(BJ)": 11.97, "CCSD(T)": 11.92}, "agreement": "They agree on its sign, and span 0.14 eV (1% of ωB97M-V's).", "of_which_eV": {"zero-point": -0.2, "spin–orbit": -0.01}}]}], "notes": ["In ωB97M-V the lowest dissociative ionisation here is e⁻ + WF4(NH2) → WF4⁺ + NH2 + 2 e⁻, at 12.62 eV. It's the lowest in the other methods too.", "In ωB97M-V the lowest dissociative attachment here is e⁻ + WF4(NH2) → WF4⁻ + NH2, at 1.52 eV. It's the lowest in the other methods too."]}, "structures": [{"species": "WF4(NH2)", "spin": "doublet", "⟨S²⟩_in_ωB97M-V": 0.75, "in_ωB97X-D3(BJ)": {"parts": [{"part": "W", "count": 1, "Hirshfeld_charge_e": 0.84, "Hirshfeld_spin": 0.78}, {"part": "F", "count": 2, "distances_Å": {"W–F": 1.9}, "Hirshfeld_charge_e": -0.25, "Hirshfeld_spin": 0.08}, {"part": "F", "count": 2, "distances_Å": {"W–F": 1.842}, "Hirshfeld_charge_e": -0.18, "Hirshfeld_spin": 0.01}, {"part": "NH2", "count": 1, "distances_Å": {"W–N": 1.884}, "Hirshfeld_charge_e": 0.02, "Hirshfeld_spin": 0.04}], "angles_degrees": {"F–W–F": [90, 136, 179], "F–W–N": [90, 112]}, "zero_point_energy_eV": 0.968, "harmonic_wavenumbers_cm⁻¹": "144 154 178 214 228 234 267 559 590 637 638 695 714 791 794 1567 3552 3662", "atoms_Å": "W 0.000 0.000 0.000; F -1.457 0.908 -0.814; F -1.176 -0.932 1.069; F 0.935 1.584 0.109; F 1.461 -0.918 0.795; N 0.333 -0.897 -1.623; H -0.223 -0.745 -2.455; H 1.081 -1.568 -1.734"}}, {"species": "WF4(NH2)⁺", "spin": "singlet", "spins_relaxed": ["singlet", "triplet"], "starts_relaxed": {"by the learned potential": 26, "by DFT": 9}, "in_ωB97X-D3(BJ)": {"parts": [{"part": "W", "count": 1, "Hirshfeld_charge_e": 1.17}, {"part": "F", "count": 4, "distances_Å": {"W–F": 1.81}, "Hirshfeld_charge_e": -0.09}, {"part": "NH2", "count": 1, "distances_Å": {"W–N": 1.864}, "Hirshfeld_charge_e": 0.19}], "angles_degrees": {"F–W–F": [91, 127, 174], "F–W–N": [87, 117]}, "zero_point_energy_eV": 0.994, "harmonic_wavenumbers_cm⁻¹": "126 140 214 230 234 266 331 465 634 739 752 786 791 814 845 1546 3504 3610", "atoms_Å": "W 0.000 0.000 0.000; F -1.372 0.822 -0.848; F -1.138 -0.830 1.126; F 0.827 1.579 0.276; F 1.410 -0.905 0.685; N 0.354 -0.861 -1.615; H -0.200 -0.708 -2.454; H 1.118 -1.522 -1.731"}}, {"species": "WF4(NH2)⁻", "spin": "triplet", "⟨S²⟩_in_ωB97M-V": 2.01, "spins_relaxed": ["singlet", "triplet"], "electronic_energies_of_other_low_spins_over_this_one_eV": {"singlet": {"ωB97M-V": 0.27, "PBE0-D3(BJ)": 0.28, "r²SCAN-D4": 0.28, "B2GP-PLYP-D3(BJ)": 0.29, "note": "This is a mixture of spins (⟨S²⟩ is 0.83 in ωB97M-V), so the pure singlet's gap may differ much. It's probably about twice as large."}}, "starts_relaxed": {"by the learned potential": 44, "by DFT": 15}, "in_ωB97X-D3(BJ)": {"parts": [{"part": "W", "count": 1, "Hirshfeld_charge_e": 0.51, "Hirshfeld_spin": 1.63}, {"part": "F", "count": 2, "distances_Å": {"W–F": 2.013}, "Hirshfeld_charge_e": -0.38, "Hirshfeld_spin": 0.1}, {"part": "F", "count": 2, "distances_Å": {"W–F": 1.919}, "Hirshfeld_charge_e": -0.29, "Hirshfeld_spin": 0.05}, {"part": "NH2", "count": 1, "distances_Å": {"W–N": 1.936}, "Hirshfeld_charge_e": -0.15, "Hirshfeld_spin": 0.05}], "angles_degrees": {"F–W–F": [90, 123, 179], "F–W–N": [89, 90, 118]}, "zero_point_energy_eV": 0.901, "harmonic_wavenumbers_cm⁻¹": "126 129 134 153 188 197 202 439 499 518 549 605 611 698 723 1544 3558 3662", "atoms_Å": "W 0.000 0.000 0.000; F -1.557 0.956 -0.845; F -1.207 -1.058 1.051; F 0.720 1.678 0.589; F 1.565 -0.968 0.815; N 0.518 -0.660 -1.745; H 0.009 -0.445 -2.589; H 1.322 -1.254 -1.893"}}], "run_times": ["ωB97X-D3(BJ) relaxations of a neutral species, with its vibrations, and its single points in four functionals and with spin–orbit coupling, and its ions at that structure, its Hartree–Fock orbitals and its dipole in small fields, in PySCF, 2 runs (7 to 8 atoms): 660 to 895 s each on 8 vCPUs (AMD EPYC).", "CCSD(T) in a quadruple-zeta basis, in PySCF, 6 runs (8 atoms): 370 to 2,160 s each on 32 vCPUs (AMD EPYC, Intel Xeon).", "search over the ions' shapes, conformers and spins, with the learned potential OrbMol-v2, 4 runs (3 to 8 atoms): 16 to 57 s each on 4 vCPUs (AMD EPYC).", "ωB97X-D3(BJ) relaxations of a cation, with its vibrations, and its single points in four functionals and with spin–orbit coupling, in PySCF, 2 runs (7 to 8 atoms): 515 to 547 s each on 8 vCPUs (AMD EPYC).", "ωB97X-D3(BJ) relaxations of an anion, with its vibrations, and its single points in four functionals and with spin–orbit coupling, in PySCF, 2 runs (7 to 8 atoms): 1,404 to 1,872 s each on 8 vCPUs (AMD EPYC).", "CCSD(T) in a quadruple-zeta basis, in PySCF, 12 runs (5 to 7 atoms): 199 to 1,634 s each on 16 vCPUs (AMD EPYC, Intel Xeon).", "ωB97X-D3(BJ) relaxations of a neutral species, with its vibrations, and its single points in four functionals and with spin–orbit coupling, and its ions at that structure, its Hartree–Fock orbitals and its dipole in small fields, in PySCF, 3 runs (1 to 5 atoms): 14 to 669 s each on 4 vCPUs (AMD EPYC).", "CCSD(T) in a quadruple-zeta basis, in PySCF, 6 runs (1 to 3 atoms): 7 to 10 s each on 4 vCPUs (AMD EPYC).", "ωB97X-D3(BJ) relaxations of a cation, with its vibrations, and its single points in four functionals and with spin–orbit coupling, in PySCF, 3 runs (1 to 5 atoms): 10 to 489 s each on 4 vCPUs (AMD EPYC).", "ωB97X-D3(BJ) relaxations of an anion, with its vibrations, and its single points in four functionals and with spin–orbit coupling, in PySCF, 3 runs (1 to 5 atoms): 13 to 1,128 s each on 4 vCPUs (AMD EPYC)."]}